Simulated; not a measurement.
{"formula": "Sm2Ti2O5S2", "space_group": "I4/mmm", "property": "self-trapping of a carrier as a small polaron", "of": {"carrier": "hole"}, "method": {"name": "r²SCAN supercell at one k-point, searched from several distortions in PBEsol, with the carrier's self-interaction avoided by taking its energy from an orbital of the distorted, neutral cell and its forces from a run with a twentieth of it, and corrected for the cell's size", "program": "VASP 6.6.1, with our DFT code for the permittivities, and pydefect 0.10.1 for the correction", "known_error": "In 34 cases in oxides and halides, of which only three were free holes, it agreed with measurement on whether a carrier traps itself."}, "notes": ["Only a few of the crystal's bonds and sites were distorted, so a trap elsewhere isn't ruled out.", "The remaining notes are on the crystal's structure and ground state.", "Sm is calculated as trivalent, with its 4f electrons held in the core, so their moment and levels are left out. Its PAW file is pslibrary's, regenerated with an added f projector that was set by agreement with VASP.", "Sm's empty 4f level may really lie below the conduction band, and narrow the gap.", "The gap in r²SCAN is typically 20 to 30% too narrow, by our tests."], "caution": "Some of these results are doubtful; see the notes after them.", "values": {"trapping_energy_eV": 0.0}, "structure": {"cell": {"a": 3.816, "c": 23.136}, "sites": [["Sm", "4e", 0, 0, 0.3344], ["Ti", "4e", 0, 0, 0.0776], ["O", "2a", 0, 0, 0], ["O", "8g", 0, 0.5, 0.0972], ["S", "4e", 0, 0, 0.2038]], "relaxed_in": "r²SCAN", "starting_structure": "a measured one from the Crystallography Open Database"}, "ground_state": {"method": "r²SCAN", "program": "our DFT code", "energy_above_hull_meV_per_atom": 0, "magnetic_order_without_4f_moments": "none"}, "notes_on_the_results": {"notes": ["The supercell has 99 atoms, and its images lie 11.4 Å apart. In that cell, at one mean-value k-point, away from Γ, VASP relaxed five starting distortions with PBEsol, and then with r²SCAN the two lowest that stayed localised and the likeliest that didn't. In r²SCAN, at that k-point, the undistorted cell's highest filled orbital is 84% on S, 9% on Sm and 7% on O, counting only what lies within spheres about the atoms.", "No self-trapped hole was found. Held on a pair of S that were 3.45 Å apart, it costs 0.05 eV more than a free hole at the valence-band top, and is on the verge of spreading out. So the trapping energy is given as 0, though that cost is within this method's error. A large polaron, wider than the cell, isn't ruled out.", "A starting distortion around a single atom was calculated for S and O, and for no other element. The 4f shell of Sm is frozen, so the hole can't go into it here. If it does in the real crystal, it is trapped more deeply."]}, "run_times": {"this_property": ["Our DFT code, r²SCAN single point (11 atoms, 49 k-points): 6 s on 4 vCPUs (AMD EPYC).", "Our DFT code, r²SCAN DFPT Γ-point phonons, permittivity and Born charges with their ground state (11 atoms, 128 k-points, 512-point k-mesh for the field's response in a reduced basis, 1,536-point k-mesh for the sum of the electric susceptibility): 7.8 min on 16 vCPUs (AMD EPYC).", "pydefect, finite-size charge corrections, 5 runs: 3 to 4 s each on 4 vCPUs (Intel Xeon), summing to 16 s."]}}